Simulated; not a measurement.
{"pair": "La–Bi", "atomic_numbers": [57, 83], "series": ["Short-range repulsion between La and another atom", "Short-range repulsion between Bi and another atom"], "about": "The energy of two neutral atoms as they're pushed together, over that of the separate atoms in the same method. It sets how an ion scatters and slows in plasma etching, sputtering and implantation. Each value is that of the lowest electronic state found with the nuclei at rest. A real collision can be too fast to stay in that state, and can eject electrons, and in a solid the neighbours change the last few eV.", "method": "All-electron calculations in PySCF, spin-unrestricted, with scalar relativity (spin-free X2C), Gaussian nuclei, density fitting and no spin–orbit coupling. The basis is Dyall's uncontracted all-electron triple-zeta one, to which we added even-tempered diffuse functions, and d and f functions in its gaps. It has no counterpoise correction. Of the functionals, r²SCAN is the main one, and only ωB97M-V has a term for dispersion.", "search": "At each distance r²SCAN searched the spins and the numbers of filled σ, π, δ and φ orbitals, in the like double-zeta basis, with real orbitals and the symmetry C2v. It moved one electron at a time, tried the neighbouring distances' configurations and orbitals, and tried opposite spins on the two atoms. The other methods ranked up to twelve of its configurations within 2 eV of its lowest, in that basis. Its own lowest few and each of theirs were then run in the triple-zeta basis, where each method gives its lowest. They all start from r²SCAN's orbitals, so they can miss a state that it puts higher or lacks, as where Hartree–Fock would part the two spins further, or slide into another of the same symmetry. No solution's stability was tested, so one may be a saddle point, and too high. For each free atom, up to eight within 2 eV were run in every method. A d-block atom was also run from every high-spin filling of its s and d orbitals, and of their hybrids. Under about 100 eV, Hartree–Fock then made a like search of its own for the pair, and gives the lower of its two results. MP2 and CCSD(T) weren't run on that search's states.", "correlated_methods": "CCSD(T) is unrestricted MP2 in the triple-zeta basis, plus the difference between CCSD(T) and MP2 in the double-zeta one, without its highest empty orbitals. For the pair it's the lowest over the configurations that are lowest in r²SCAN, ωB97M-V or MP2. A run with an amplitude over 0.6 has broken down, and isn't counted, for the pair or for an atom. CCSD(T) also needs the same Hartree–Fock determinant in both bases. So under 100 eV it isn't given where a jump in the difference between their MP2 correlation energies suggests otherwise, as at about 0.2% of points. MP2 and CCSD(T) correlate the outer 26 of the 140 electrons, and are given only at distances where a gap still lies between those and the rest. In MP2 tests of four heavy pairs that freeze shallow shells, that raised the repulsion by up to 4% at 20 to 110 eV, and by up to 16% at a few eV.", "formulas": "ZBL, Kr–C and Molière aren't calculations of this pair. They're the general screened Coulomb formulas that simulators of sputtering and implantation use, with the last two on Firsov's screening length, as in SDTrimSP's manual (Mutzke et al., report IPP 2019-02).", "numerical_checks": "A sample of 89 pairs was searched again, about twice as widely. Atoms with open d shells are the hardest to search, and there is one such atom in 39 of those pairs, and two in 14. Of the sample's 1845 distances, the second search was over 0.05 eV lower at 5 (at worst by 0.08 eV, for Mg–La at 2.2 Å, or 4% of its energy of 2.11 eV), and the first at 4 (at worst by 0.12 eV, for Br–Zr at 2 Å, or 7.1% of its energy of -1.67 eV). At 24 test geometries of 12 pairs, a much finer grid, exact integrals on the same density, and dropping fewer nearly dependent functions each moved r²SCAN's repulsion by at most 0.004 eV, and at most 0.7%.", "lab_check": "This sort of pair hasn't been checked against measurements, which we have only for pairs of noble gases. Pairs of noble gases missed our check against 26 curves of 14 pairs, which were fitted to the scattering of fast beams between 1954 and 1974, and mostly come from one review (Leonas, Sov. Phys. Usp. 15, 266 (1973)). At the middles of those curves, from 0.4 to 78 eV, r²SCAN's closest approach is off by a mean 5.4% (the mark was 5%, the signed mean is +3.7% and the worst 13%), CCSD(T)'s by 5.4% and the ZBL formula's by 9.7%. In its changes between pairs, of a mean 0.61 Å, r²SCAN is off by 21% (the mark was a third), with the right sign in 219 of the 222 over 0.1 Å.", "doubts": ["CCSD(T) puts the free La atom's configuration that is lowest in r²SCAN 0.4 eV over another. So the two methods' curves end in unlike atoms, and r²SCAN's last few eV are less sure, as are the formulas' errors against them.", "All the methods lack spin–orbit coupling, which is strong in Bi. In rough tests of six pairs with W, Pt, Pb or Bi (smeared r²SCAN without spin, in the double-zeta basis), it raised the repulsion by 8 to 48% at 2 to 5 eV, and moved it by up to 5% near 35 eV, and by at most 0.6% over 200 eV. So the last few eV are probably too low, and the free atom's spin needn't be the real one's."], "free_atoms_in_r²SCAN": {"La": {"spin": 3, "highest_filled_level_eV": -2.94, "spin_in_other_methods": {"LDA": 1, "PBE0": 1, "ωB97M-V": 1, "MP2": 1, "CCSD(T)": 1}}, "Bi": {"spin": 3, "highest_filled_level_eV": -5.56}}, "energies_eV": [{"distance_Å": 0.4, "r²SCAN": 9725.1, "LDA": 9699.9, "PBE0": 9719.8, "ωB97M-V": 9724.8, "Hartree–Fock": 9743.0, "ZBL": 10867.3, "Kr–C": 9241.9, "Molière": 11329.5}, {"distance_Å": 0.45, "r²SCAN": 6858.4, "LDA": 6837.1, "PBE0": 6854.9, "ωB97M-V": 6859.4, "Hartree–Fock": 6877.6, "MP2": 6868.9, "CCSD(T)": 6871.2, "ZBL": 7628.8, "Kr–C": 6392.4, "Molière": 8133.2}, {"distance_Å": 0.5, "r²SCAN": 4984.7, "LDA": 4965.5, "PBE0": 4982.7, "ωB97M-V": 4987.0, "Hartree–Fock": 5008.5, "MP2": 4995.9, "CCSD(T)": 5000.1, "ZBL": 5479.1, "Kr–C": 4523.2, "Molière": 5924.8}, {"distance_Å": 0.6, "r²SCAN": 2739.4, "LDA": 2723.1, "PBE0": 2738.6, "ωB97M-V": 2742.2, "Hartree–Fock": 2766.3, "MP2": 2748.8, "CCSD(T)": 2754.8, "ZBL": 2979.6, "Kr–C": 2389.0, "Molière": 3244.6}, {"distance_Å": 0.7, "r²SCAN": 1590.4, "LDA": 1576.9, "PBE0": 1590.6, "ωB97M-V": 1593.6, "Hartree–Fock": 1617.4, "MP2": 1595.9, "CCSD(T)": 1603.5, "ZBL": 1708.5, "Kr–C": 1330.3, "Molière": 1830.4}, {"distance_Å": 0.8, "r²SCAN": 976.9, "LDA": 965.0, "PBE0": 976.6, "ωB97M-V": 979.0, "Hartree–Fock": 998.4, "MP2": 982.3, "CCSD(T)": 986.8, "ZBL": 1019.5, "Kr–C": 768.7, "Molière": 1054.6}, {"distance_Å": 0.9, "r²SCAN": 614.6, "LDA": 605.8, "PBE0": 614.2, "ωB97M-V": 616.3, "Hartree–Fock": 630.4, "MP2": 619.8, "CCSD(T)": 622.6, "ZBL": 628.2, "Kr–C": 456.0, "Molière": 617.3}, {"distance_Å": 1.0, "r²SCAN": 394.9, "LDA": 387.7, "PBE0": 394.5, "ωB97M-V": 395.8, "Hartree–Fock": 407.8, "MP2": 399.5, "CCSD(T)": 401.0, "ZBL": 397.8, "Kr–C": 275.8, "Molière": 365.9}, {"distance_Å": 1.1, "r²SCAN": 259.8, "LDA": 253.9, "PBE0": 259.5, "ωB97M-V": 260.5, "Hartree–Fock": 270.5, "MP2": 263.2, "CCSD(T)": 264.6, "ZBL": 258.0, "Kr–C": 169.1, "Molière": 219.0}, {"distance_Å": 1.2, "r²SCAN": 175.6, "LDA": 170.8, "PBE0": 175.5, "ωB97M-V": 176.2, "Hartree–Fock": 184.6, "MP2": 178.6, "CCSD(T)": 179.7, "ZBL": 171.0, "Kr–C": 104.9, "Molière": 132.2}, {"distance_Å": 1.3, "r²SCAN": 121.0, "LDA": 116.9, "PBE0": 120.9, "ωB97M-V": 121.4, "Hartree–Fock": 128.7, "MP2": 123.3, "CCSD(T)": 124.4, "ZBL": 115.6, "Kr–C": 65.57, "Molière": 80.38}, {"distance_Å": 1.4, "r²SCAN": 84.51, "LDA": 80.91, "PBE0": 84.29, "ωB97M-V": 84.72, "Hartree–Fock": 91.01, "MP2": 86.16, "CCSD(T)": 87.16, "ZBL": 79.52, "Kr–C": 41.28, "Molière": 49.16}, {"distance_Å": 1.5, "r²SCAN": 59.27, "LDA": 56.06, "PBE0": 59.01, "ωB97M-V": 59.39, "Hartree–Fock": 64.78, "MP2": 60.42, "CCSD(T)": 61.37, "ZBL": 55.58, "Kr–C": 26.14, "Molière": 30.21}, {"distance_Å": 1.6, "r²SCAN": 41.35, "LDA": 38.54, "PBE0": 41.19, "ωB97M-V": 41.61, "Hartree–Fock": 46.15, "MP2": 42.2, "CCSD(T)": 43.01, "ZBL": 39.4, "Kr–C": 16.63, "Molière": 18.65}, {"distance_Å": 1.8, "r²SCAN": 19.41, "LDA": 17.22, "PBE0": 19.32, "ωB97M-V": 19.68, "Hartree–Fock": 23.47, "MP2": 19.87, "CCSD(T)": 20.63, "ZBL": 20.52, "Kr–C": 6.813, "Molière": 7.191}, {"distance_Å": 2.0, "r²SCAN": 7.937, "LDA": 5.932, "PBE0": 7.739, "ωB97M-V": 7.994, "Hartree–Fock": 11.27, "MP2": 8.041, "CCSD(T)": 8.661, "ZBL": 11.1, "Kr–C": 2.827, "Molière": 2.807}, {"distance_Å": 2.2, "r²SCAN": 2.079, "LDA": 0.361, "PBE0": 1.901, "ωB97M-V": 2.103, "Hartree–Fock": 4.971, "MP2": 2.07, "CCSD(T)": 2.583, "ZBL": 6.173, "Kr–C": 1.185, "Molière": 1.107}, {"distance_Å": 2.4, "r²SCAN": -0.962, "LDA": -2.504, "PBE0": -1.09, "ωB97M-V": -0.842, "Hartree–Fock": 1.887, "MP2": -1.155, "CCSD(T)": -0.58, "ZBL": 3.505, "Kr–C": 0.501, "Molière": 0.44}, {"distance_Å": 2.6, "r²SCAN": -2.224, "LDA": -3.646, "PBE0": -2.33, "ωB97M-V": -2.023, "Hartree–Fock": 0.487, "MP2": -2.521, "CCSD(T)": -2.0, "ZBL": 2.02, "Kr–C": 0.213, "Molière": 0.176}], "closest_approach": {"about": "The turning point of a head-on collision with that energy in the centre-of-mass frame, by interpolating each method's energies.", "values": [{"energy_eV": 1, "distance_Å": {"r²SCAN": 2.255, "LDA": 2.169, "PBE0": 2.246, "ωB97M-V": 2.258, "Hartree–Fock": 2.502, "MP2": 2.252, "CCSD(T)": 2.282, "ZBL": 2.861, "Kr–C": 2.239, "Molière": 2.222}, "formulas'_errors_in_%_of_r²SCAN's_distance": {"ZBL": 26.9, "Kr–C": -0.7, "Molière": -1.5}, "of_the_methods_but_Hartree–Fock": {"spread_in_%_of_r²SCAN's_distance": 5.0, "against_ZBL": "all stop the atoms closer together"}}, {"energy_eV": 3, "distance_Å": {"r²SCAN": 2.158, "LDA": 2.088, "PBE0": 2.15, "ωB97M-V": 2.159, "Hartree–Fock": 2.31, "MP2": 2.159, "CCSD(T)": 2.181, "ZBL": 2.456, "Kr–C": 1.986, "Molière": 1.986}, "formulas'_errors_in_%_of_r²SCAN's_distance": {"ZBL": 13.8, "Kr–C": -8.0, "Molière": -8.0}, "of_the_methods_but_Hartree–Fock": {"spread_in_%_of_r²SCAN's_distance": 4.3, "against_ZBL": "all stop the atoms closer together"}}, {"energy_eV": 10, "distance_Å": {"r²SCAN": 1.953, "LDA": 1.911, "PBE0": 1.949, "ωB97M-V": 1.955, "Hartree–Fock": 2.031, "MP2": 1.956, "CCSD(T)": 1.97, "ZBL": 2.035, "Kr–C": 1.714, "Molière": 1.73}, "formulas'_errors_in_%_of_r²SCAN's_distance": {"ZBL": 4.2, "Kr–C": -12.2, "Molière": -11.4}, "of_the_methods_but_Hartree–Fock": {"spread_in_%_of_r²SCAN's_distance": 3.0, "against_ZBL": "all stop the atoms closer together"}}, {"energy_eV": 30, "distance_Å": {"r²SCAN": 1.687, "LDA": 1.665, "PBE0": 1.686, "ωB97M-V": 1.69, "Hartree–Fock": 1.728, "MP2": 1.693, "CCSD(T)": 1.7, "ZBL": 1.682, "Kr–C": 1.47, "Molière": 1.501}, "formulas'_errors_in_%_of_r²SCAN's_distance": {"ZBL": -0.3, "Kr–C": -12.9, "Molière": -11.0}, "of_the_methods_but_Hartree–Fock": {"spread_in_%_of_r²SCAN's_distance": 2.1, "against_ZBL": "they disagree on the sign"}}, {"energy_eV": 100, "distance_Å": {"r²SCAN": 1.353, "LDA": 1.342, "PBE0": 1.352, "ωB97M-V": 1.354, "Hartree–Fock": 1.373, "MP2": 1.358, "CCSD(T)": 1.361, "ZBL": 1.338, "Kr–C": 1.21, "Molière": 1.256}, "formulas'_errors_in_%_of_r²SCAN's_distance": {"ZBL": -1.1, "Kr–C": -10.6, "Molière": -7.2}, "of_the_methods_but_Hartree–Fock": {"spread_in_%_of_r²SCAN's_distance": 1.4, "against_ZBL": "all stop the atoms farther apart"}}, {"energy_eV": 300, "distance_Å": {"r²SCAN": 1.065, "LDA": 1.06, "PBE0": 1.065, "ωB97M-V": 1.066, "Hartree–Fock": 1.074, "MP2": 1.068, "CCSD(T)": 1.069, "ZBL": 1.065, "Kr–C": 0.983, "Molière": 1.038}, "formulas'_errors_in_%_of_r²SCAN's_distance": {"ZBL": 0.0, "Kr–C": -7.7, "Molière": -2.5}, "of_the_methods_but_Hartree–Fock": {"spread_in_%_of_r²SCAN's_distance": 0.9, "against_ZBL": "they disagree on the sign"}}, {"energy_eV": 1000, "distance_Å": {"r²SCAN": 0.795, "LDA": 0.793, "PBE0": 0.795, "ωB97M-V": 0.796, "Hartree–Fock": 0.8, "MP2": 0.796, "CCSD(T)": 0.797, "ZBL": 0.804, "Kr–C": 0.751, "Molière": 0.81}, "formulas'_errors_in_%_of_r²SCAN's_distance": {"ZBL": 1.1, "Kr–C": -5.5, "Molière": 1.9}, "of_the_methods_but_Hartree–Fock": {"spread_in_%_of_r²SCAN's_distance": 0.6, "against_ZBL": "all stop the atoms closer together"}}, {"energy_eV": 3000, "distance_Å": {"r²SCAN": 0.584, "LDA": 0.583, "PBE0": 0.584, "ωB97M-V": 0.584, "Hartree–Fock": 0.586, "MP2": 0.585, "CCSD(T)": 0.585, "ZBL": 0.599, "Kr–C": 0.563, "Molière": 0.613}, "formulas'_errors_in_%_of_r²SCAN's_distance": {"ZBL": 2.5, "Kr–C": -3.6, "Molière": 5.0}, "of_the_methods_but_Hartree–Fock": {"spread_in_%_of_r²SCAN's_distance": 0.3, "against_ZBL": "all stop the atoms closer together"}}]}, "momentum_transfer_cross_section": {"about": "The classical scattering integral of 1 − cos θ over the impact area, at that energy in the centre-of-mass frame, by our own quadrature. A calculated curve counts only where it's positive, so the pair's attraction is left out. The nuclear stopping is the energy that the moving atom loses to one at rest, integrated over the impact area, and so is that area times half its loss in a head-on collision. It's for the elements' mean masses, and leaves out electronic stopping.", "values": [{"energy_eV": 100, "area_Å²": {"r²SCAN": 6.68, "LDA": 6.57, "PBE0": 6.68, "ωB97M-V": 6.69, "Hartree–Fock": 6.88, "MP2": 6.74, "CCSD(T)": 6.77, "ZBL": 6.43, "Kr–C": 5.16, "Molière": 5.49}, "formulas'_errors_in_%_of_r²SCAN's_area": {"ZBL": -3.8, "Kr–C": -22.8, "Molière": -17.8}, "nuclear_stopping": {"La on Bi": {"energy_in_the_laboratory_eV": 166, "eV_Å²": {"r²SCAN": 534.0, "ZBL": 514.0}}, "Bi on La": {"energy_in_the_laboratory_eV": 250, "eV_Å²": {"r²SCAN": 803.0, "ZBL": 773.0}}}}, {"energy_eV": 300, "area_Å²": {"r²SCAN": 4.21, "LDA": 4.16, "PBE0": 4.21, "ωB97M-V": 4.21, "Hartree–Fock": 4.29, "MP2": 4.24, "CCSD(T)": 4.25, "ZBL": 4.13, "Kr–C": 3.49, "Molière": 3.84}, "formulas'_errors_in_%_of_r²SCAN's_area": {"ZBL": -1.8, "Kr–C": -17.2, "Molière": -8.8}, "nuclear_stopping": {"La on Bi": {"energy_in_the_laboratory_eV": 499, "eV_Å²": {"r²SCAN": 1010.0, "ZBL": 990.0}}, "Bi on La": {"energy_in_the_laboratory_eV": 751, "eV_Å²": {"r²SCAN": 1520.0, "ZBL": 1490.0}}}}, {"energy_eV": 1000, "area_Å²": {"r²SCAN": 2.39, "LDA": 2.38, "PBE0": 2.39, "ωB97M-V": 2.4, "Hartree–Fock": 2.42, "MP2": 2.4, "CCSD(T)": 2.41, "ZBL": 2.42, "Kr–C": 2.1, "Molière": 2.41}, "formulas'_errors_in_%_of_r²SCAN's_area": {"ZBL": 0.9, "Kr–C": -12.2, "Molière": 0.6}, "nuclear_stopping": {"La on Bi": {"energy_in_the_laboratory_eV": 1665, "eV_Å²": {"r²SCAN": 1910.0, "ZBL": 1930.0}}, "Bi on La": {"energy_in_the_laboratory_eV": 2504, "eV_Å²": {"r²SCAN": 2880.0, "ZBL": 2900.0}}}}, {"energy_eV": 3000, "area_Å²": {"r²SCAN": 1.33, "LDA": 1.33, "PBE0": 1.33, "ωB97M-V": 1.33, "Hartree–Fock": 1.34, "MP2": 1.34, "CCSD(T)": 1.34, "ZBL": 1.39, "Kr–C": 1.22, "Molière": 1.44}, "formulas'_errors_in_%_of_r²SCAN's_area": {"ZBL": 4.0, "Kr–C": -8.3, "Molière": 8.3}, "nuclear_stopping": {"La on Bi": {"energy_in_the_laboratory_eV": 4994, "eV_Å²": {"r²SCAN": 3190.0, "ZBL": 3320.0}}, "Bi on La": {"energy_in_the_laboratory_eV": 7513, "eV_Å²": {"r²SCAN": 4800.0, "ZBL": 5000.0}}}}]}, "electronic_states": {"about": "In r²SCAN. The screening is the energy as a share of the bare nuclei's repulsion. The spin is the excess of electrons with one spin over those with the other, or 2S. Where S² is well over S(S + 1), the determinant mixes several spin states, and its spin needn't be the true ground state's. Other methods' spins are given where their lowest configuration's differs. A dipole is positive if the second atom's end is. The next configuration's energy is over the lowest's, and is given only where one that was run lies within 1 eV. It has to differ in its numbers of σ, π, δ or φ electrons, or of doubly filled orbitals.", "values": [{"distance_Å": 0.4, "screening": 0.0571, "electrons": "47 σ, 57 π, 28 δ, 8 φ", "spin": 2, "S²": 2.0, "highest_filled_level_eV": -2.87, "dipole_D": 1.59, "next_configuration_eV": 0.28, "starts_tried": 14}, {"distance_Å": 0.45, "screening": 0.0453, "electrons": "47 σ, 57 π, 28 δ, 8 φ", "spin": 2, "S²": 2.0, "highest_filled_level_eV": -2.78, "dipole_D": 2.39, "next_configuration_eV": 0.44, "starts_tried": 15}, {"distance_Å": 0.5, "screening": 0.0366, "electrons": "46 σ, 58 π, 28 δ, 8 φ", "spin": 2, "S²": 2.0, "highest_filled_level_eV": -2.81, "dipole_D": 2.2, "next_configuration_eV": 0.32, "starts_tried": 15}, {"distance_Å": 0.6, "screening": 0.0241, "electrons": "46 σ, 58 π, 28 δ, 8 φ", "spin": 2, "S²": 2.01, "highest_filled_level_eV": -3.82, "dipole_D": 0.01, "next_configuration_eV": 0.76, "starts_tried": 14}, {"distance_Å": 0.7, "screening": 0.0163, "electrons": "48 σ, 58 π, 28 δ, 6 φ", "spin": 2, "S²": 3.02, "highest_filled_level_eV": -4.0, "dipole_D": 0.78, "spin_in_other_methods": {"LDA": 4, "PBE0": 4, "ωB97M-V": 4, "Hartree–Fock": 4, "MP2": 4, "CCSD(T)": 4}, "next_configuration_eV": 0.47, "starts_tried": 31}, {"distance_Å": 0.8, "screening": 0.0115, "electrons": "50 σ, 58 π, 28 δ, 4 φ", "spin": 2, "S²": 2.01, "highest_filled_level_eV": -3.94, "dipole_D": 1.08, "spin_in_other_methods": {"Hartree–Fock": 6}, "next_configuration_eV": 0.23, "starts_tried": 31}, {"distance_Å": 0.9, "screening": 0.00812, "electrons": "51 σ, 59 π, 26 δ, 4 φ", "spin": 6, "S²": 12.01, "highest_filled_level_eV": -3.58, "dipole_D": -0.5, "next_configuration_eV": 0.12, "starts_tried": 22}, {"distance_Å": 1.0, "screening": 0.0058, "electrons": "51 σ, 60 π, 25 δ, 4 φ", "spin": 2, "S²": 2.07, "highest_filled_level_eV": -3.29, "dipole_D": -1.51, "spin_in_other_methods": {"MP2": 0}, "next_configuration_eV": 0.69, "starts_tried": 21}, {"distance_Å": 1.1, "screening": 0.00419, "electrons": "51 σ, 60 π, 25 δ, 4 φ", "spin": 2, "S²": 2.01, "highest_filled_level_eV": -2.96, "dipole_D": -2.38, "next_configuration_eV": 0.78, "starts_tried": 21}, {"distance_Å": 1.2, "screening": 0.00309, "electrons": "50 σ, 60 π, 26 δ, 4 φ", "spin": 2, "S²": 2.01, "highest_filled_level_eV": -2.02, "dipole_D": -3.68, "next_configuration_eV": 0.02, "starts_tried": 49}, {"distance_Å": 1.3, "screening": 0.00231, "electrons": "50 σ, 60 π, 26 δ, 4 φ", "spin": 2, "S²": 2.01, "highest_filled_level_eV": -2.36, "dipole_D": -4.54, "next_configuration_eV": 0.37, "starts_tried": 48}, {"distance_Å": 1.4, "screening": 0.00174, "electrons": "50 σ, 60 π, 26 δ, 4 φ", "spin": 2, "S²": 2.01, "highest_filled_level_eV": -2.41, "dipole_D": -4.96, "next_configuration_eV": 0.38, "starts_tried": 47}, {"distance_Å": 1.5, "screening": 0.00131, "electrons": "50 σ, 60 π, 26 δ, 4 φ", "spin": 2, "S²": 2.01, "highest_filled_level_eV": -2.31, "dipole_D": -4.9, "next_configuration_eV": 0.15, "starts_tried": 48}, {"distance_Å": 1.6, "screening": 0.000971, "electrons": "51 σ, 60 π, 25 δ, 4 φ", "spin": 2, "S²": 2.01, "highest_filled_level_eV": -3.14, "dipole_D": -1.69, "next_configuration_eV": 0.21, "starts_tried": 56}, {"distance_Å": 1.8, "screening": 0.000513, "electrons": "51 σ, 60 π, 25 δ, 4 φ", "spin": 2, "S²": 2.01, "highest_filled_level_eV": -3.02, "dipole_D": -2.45, "starts_tried": 49}, {"distance_Å": 2.0, "screening": 0.000233, "electrons": "52 σ, 60 π, 24 δ, 4 φ", "spin": 2, "S²": 2.01, "highest_filled_level_eV": -3.36, "dipole_D": -2.18, "next_configuration_eV": 0.39, "starts_tried": 45}, {"distance_Å": 2.2, "screening": 6.71e-05, "electrons": "52 σ, 60 π, 24 δ, 4 φ", "spin": 2, "S²": 2.01, "highest_filled_level_eV": -3.42, "dipole_D": -3.05, "spin_in_other_methods": {"LDA": 0, "ωB97M-V": 0}, "next_configuration_eV": 0.02, "starts_tried": 43}, {"distance_Å": 2.4, "screening": -3.39e-05, "electrons": "52 σ, 60 π, 24 δ, 4 φ", "spin": 0, "S²": 0.0, "highest_filled_level_eV": -3.43, "dipole_D": -5.9, "spin_in_other_methods": {"Hartree–Fock": 2}, "next_configuration_eV": 0.31, "starts_tried": 41}, {"distance_Å": 2.6, "screening": -8.49e-05, "electrons": "52 σ, 60 π, 24 δ, 4 φ", "spin": 0, "S²": 0.0, "highest_filled_level_eV": -3.71, "dipole_D": -6.76, "next_configuration_eV": 0.49, "starts_tried": 38}]}, "convergence_with_the_basis": [{"distance_Å": 0.6, "r²SCAN_eV": {"double_zeta": 2809.7, "triple_zeta": 2739.4, "quadruple_zeta": 2721.8}, "triple_over_quadruple_in_%": 0.6}, {"distance_Å": 1.1, "r²SCAN_eV": {"double_zeta": 267.5, "triple_zeta": 259.8, "quadruple_zeta": 258.0}, "triple_over_quadruple_in_%": 0.7}, {"distance_Å": 1.6, "r²SCAN_eV": {"double_zeta": 41.95, "triple_zeta": 41.35, "quadruple_zeta": 40.85}, "triple_over_quadruple_in_%": 1.2}, {"distance_Å": 2.2, "r²SCAN_eV": {"double_zeta": 2.129, "triple_zeta": 2.079, "quadruple_zeta": 2.014}, "triple_over_quadruple_in_%": 3.2}], "against_VASP": {"about": "How close VASP's PAW files can come. These are other runs than those above: r²SCAN without spin and with Fermi smearing of 0.3 eV, for the pair and its atoms, so that both codes treat spin and occupations alike. The values are free energies. VASP had its PBE-made files, a cubic box of 11 Å and the stated cutoff. Its error is against PySCF with all electrons, and includes those of its frozen cores, its overlapping spheres, its cutoff and its box, and that of PySCF's basis. The box's reached 3.5% in tests with Cs, at 3 eV. VASP's error is given as a percentage only where the all-electron repulsion is over 3 eV. A null is a run that didn't converge or finish, as VASP's may not where its spheres overlap far.", "values": [{"distance_Å": 1.1, "all_electrons_eV": 259.1, "VASP_eV": {"La_s and Bi at 400 eV": 66.6, "La and Bi_d at 400 eV": 199.7, "La_GW and Bi_sv_GW at 900 eV": 242.8}, "error_in_%": {"La_s and Bi at 400 eV": -74.3, "La and Bi_d at 400 eV": -22.9, "La_GW and Bi_sv_GW at 900 eV": -6.3}}, {"distance_Å": 1.2, "all_electrons_eV": 174.8, "VASP_eV": {"La_s and Bi at 400 eV": 51.08, "La and Bi_d at 400 eV": 149.5, "La_GW and Bi_sv_GW at 900 eV": 171.4}, "error_in_%": {"La_s and Bi at 400 eV": -70.8, "La and Bi_d at 400 eV": -14.5, "La_GW and Bi_sv_GW at 900 eV": -2.0}}, {"distance_Å": 1.3, "all_electrons_eV": 120.4, "VASP_eV": {"La_s and Bi at 400 eV": 40.55, "La and Bi_d at 400 eV": 112.4, "La_GW and Bi_sv_GW at 900 eV": 120.4}, "error_in_%": {"La_s and Bi at 400 eV": -66.3, "La and Bi_d at 400 eV": -6.6, "La_GW and Bi_sv_GW at 900 eV": 0.1}}, {"distance_Å": 1.4, "all_electrons_eV": 83.82, "VASP_eV": {"La_s and Bi at 400 eV": 32.92, "La and Bi_d at 400 eV": 82.5, "La_GW and Bi_sv_GW at 900 eV": 84.21}, "error_in_%": {"La_s and Bi at 400 eV": -60.7, "La and Bi_d at 400 eV": -1.6, "La_GW and Bi_sv_GW at 900 eV": 0.5}}, {"distance_Å": 1.5, "all_electrons_eV": 58.49, "VASP_eV": {"La_s and Bi at 400 eV": 26.89, "La and Bi_d at 400 eV": 58.55, "La_GW and Bi_sv_GW at 900 eV": 58.69}, "error_in_%": {"La_s and Bi at 400 eV": -54.0, "La and Bi_d at 400 eV": 0.1, "La_GW and Bi_sv_GW at 900 eV": 0.3}}, {"distance_Å": 1.6, "all_electrons_eV": 40.61, "VASP_eV": {"La_s and Bi at 400 eV": 21.72, "La and Bi_d at 400 eV": 40.45, "La_GW and Bi_sv_GW at 900 eV": 40.64}, "error_in_%": {"La_s and Bi at 400 eV": -46.5, "La and Bi_d at 400 eV": -0.4, "La_GW and Bi_sv_GW at 900 eV": 0.1}}, {"distance_Å": 1.8, "all_electrons_eV": 18.72, "VASP_eV": {"La_s and Bi at 400 eV": 13.01, "La and Bi_d at 400 eV": 18.27, "La_GW and Bi_sv_GW at 900 eV": 18.64}, "error_in_%": {"La_s and Bi at 400 eV": -30.5, "La and Bi_d at 400 eV": -2.4, "La_GW and Bi_sv_GW at 900 eV": -0.4}}, {"distance_Å": 2.0, "all_electrons_eV": 7.204, "VASP_eV": {"La_s and Bi at 400 eV": 6.24, "La and Bi_d at 400 eV": 7.069, "La_GW and Bi_sv_GW at 900 eV": 7.196}, "error_in_%": {"La_s and Bi at 400 eV": -13.4, "La and Bi_d at 400 eV": -1.9, "La_GW and Bi_sv_GW at 900 eV": -0.1}}, {"distance_Å": 2.2, "all_electrons_eV": 1.199, "VASP_eV": {"La_s and Bi at 400 eV": 1.305, "La and Bi_d at 400 eV": 1.224, "La_GW and Bi_sv_GW at 900 eV": 1.253}}, {"distance_Å": 2.4, "all_electrons_eV": -1.743, "VASP_eV": {"La_s and Bi at 400 eV": -1.57, "La and Bi_d at 400 eV": -1.665, "La_GW and Bi_sv_GW at 900 eV": -1.654}}]}, "run_times": ["a free atom's levels in PySCF, in r²SCAN and then Hartree–Fock, to choose its frozen core, 2 runs (1 atoms): 11 to 38 s each on 16 vCPUs (AMD EPYC, Intel Xeon).", "all-electron runs of a free atom in PySCF: a search of its configurations in r²SCAN, and then LDA, PBE0, ωB97M-V, Hartree–Fock, MP2 and CCSD(T), 2 runs (1 atoms): 89 to 1,109 s each on 16 vCPUs (AMD EPYC, Intel Xeon).", "all-electron runs of the pair at each distance in PySCF: a search of its configurations in r²SCAN, and then LDA, PBE0, ωB97M-V, Hartree–Fock, MP2 and CCSD(T) (2 atoms): 18,204 s on 32 vCPUs (AMD EPYC).", "a search of the pair's configurations, in all-electron Hartree–Fock in PySCF (2 atoms): 12,823 s on 32 vCPUs (AMD EPYC).", "all-electron runs of a free atom in PySCF, from each high-spin filling of its s and d orbitals: r²SCAN, LDA, PBE0, ωB97M-V, Hartree–Fock, MP2 and CCSD(T) (1 atoms): 570 s on 16 vCPUs (AMD EPYC).", "all-electron r²SCAN single points without spin in PySCF, of the pair and its atoms (2 atoms): 859 s on 16 vCPUs (Intel Xeon)."]}